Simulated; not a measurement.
{"property": "energy of a planar fault", "host": "BN", "host_structure": "wurtzite", "fault": "I3 (T2) stacking fault on (0 0 0 1)", "series": ["The I3 (T2) stacking fault on (0 0 0 1) in wurtzite crystals", "Planar faults in wurtzite BN"], "definition": "The energy is the excess over the perfect crystal, for each unit of the fault's area. A negative energy means that the faulted crystal lies below the perfect one.", "method": "r²SCAN, with plane waves and PAW, in a periodic cell of 48 atoms with no vacuum, and one fault in its 50 Å. The stacking defines the structure, so none was searched for. The atoms and the cell relaxed along the normal, keeping the threefold symmetry. The plane waves faded out smoothly about a cutoff of 510 eV, with Gaussian smearing of 0.01 eV, and energies are taken to zero width. It was relaxed on 11×11×1 k-points, and its energy is on 18×18×1. The DFT code's search for lower electronic states ran on each final structure, and included magnetic ones. HSE06, PBEsol and LDA repeated it as single points on r²SCAN's structures, at 480, 480 and 480 eV. The structures were scaled by 0.999 for PBEsol and 0.992 for LDA, which brings the pure host to that functional's own volume. HSE06 took the coarser mesh, and its energies add r²SCAN's change from that to the finer one. TASK gave band edges alone. There is no spin–orbit coupling, and no vibration or temperature. Neighbours are listed out to 1.90 Å, or to 1.22 times the nearest one's distance if that is more.", "known_errors": "Against measured intrinsic, I2 and single Shockley faults in 20 semiconductors, the median error was 10% (6 mJ/m²) in r²SCAN, 11% in HSE06, 18% in PBEsol and 29% in LDA. r²SCAN missed by a factor of 1.7 to 4.6 in ZnO, where it was low, and in GaN, InN, BeO, ZnS and ZnSe, where it was high. Other stackings' energies weren't checked. Cells half as long again moved 14 faults' energies by 1.2 mJ/m² (0.5%) on average, and at most by 9 (2.5%).", "fault_energy_mJ_per_m2": {"r2SCAN": -253, "HSE06": -253, "PBEsol": -231, "LDA": -247}, "agreement": "The methods agree on the sign. They span 22, or 9% of their mean size.", "band_edges": {"about": "These are one-electron levels of the repeated cell, with no exciton. Each shift is from the perfect crystal's edge, aligned by the atoms' potentials midway between faults, and a narrowing over the gap means that the bands overlap. r²SCAN looked for the edges at the crystal's valleys and along lines of the plane's zone, and the other functionals took its best k-points, which are in the cell's first two reciprocal vectors. A share is a level's within 7 Å of a fault's middle, where 25% of the atoms lie. A level that the fault binds weakly or repels depends on the faults' spacing, and on the field that their steps of potential leave between them. A shift away from the gap comes from the repetition, and a lone fault has none. Against 12 measured falls of an exciton's energy at stacking faults, HSE06's narrowing had a median error of 23% (0.03 eV). It was within 15% for six of seven faults in 4H-SiC and 78% too large for the (4,1) fault, and 31 to 52% too small in GaN, ZnO and GaAs. Other boundaries' levels weren't checked. Cells half as long again moved five narrowings by 0.02 eV (14%) on average, and more than doubled 3C-SiC's, which is polar.", "HSE06": {"perfect_gap_eV": 6.521, "narrowing_eV": -0.049, "last_filled_level": {"shift_eV": -0.001, "share_near_a_fault": 0.11, "k_in_the_plane": [0.0, 0.0]}, "first_empty_level": {"shift_eV": 0.048, "share_near_a_fault": 0.03, "k_in_the_plane": [0.333, -0.333]}}, "r2SCAN": {"perfect_gap_eV": 5.735, "narrowing_eV": -0.048, "last_filled_level": {"shift_eV": -0.001, "share_near_a_fault": 0.11, "k_in_the_plane": [0.0, 0.0]}, "first_empty_level": {"shift_eV": 0.047, "share_near_a_fault": 0.02, "k_in_the_plane": [0.333, -0.333]}}, "TASK": {"perfect_gap_eV": 6.301, "narrowing_eV": -0.046, "last_filled_level": {"shift_eV": 0.003, "share_near_a_fault": 0.12, "k_in_the_plane": [0.0, 0.0]}, "first_empty_level": {"shift_eV": 0.049, "share_near_a_fault": 0.02, "k_in_the_plane": [0.333, -0.333]}}, "agreement_on_the_narrowing": "The methods agree on the sign. They span 0.003, or 6% of their mean size."}, "rise_in_an_electron's_potential_energy_across_the_fault_towards_the_cation_face_eV": {"r2SCAN": -0.087, "HSE06": -0.089, "PBEsol": -0.091, "LDA": -0.084}, "at_the_fault_r2SCAN": {"energy_for_each_cell_of_the_plane_meV": -88.3, "area_of_that_cell_ang2": 5.6, "on_the_coarser_mesh_mJ_per_m2": -253, "expansion_along_the_normal_ang": -0.039, "before_relaxing_mJ_per_m2": -238, "layers_by_cubic_or_hexagonal_stacking": "hhhhhhhhhhhchchhhhhhhhhh", "nearest_inequivalent_atoms": [{"element": "B", "height_ang": -4.98, "stacking": "hexagonal", "neighbours_ang": "3 N at 1.561, 1 N at 1.577", "bader_charge_e": 2.26}, {"element": "N", "height_ang": -3.4, "stacking": "hexagonal", "neighbours_ang": "3 B at 1.559, 1 B at 1.577", "bader_charge_e": -2.26}, {"element": "B", "height_ang": -2.88, "stacking": "cubic", "neighbours_ang": "3 N at 1.559, 1 N at 1.564", "bader_charge_e": 2.27}, {"element": "N", "height_ang": -1.31, "stacking": "cubic", "neighbours_ang": "4 B at 1.561", "bader_charge_e": -2.27}, {"element": "B", "height_ang": -0.79, "stacking": "hexagonal", "neighbours_ang": "3 N at 1.560, 1 N at 1.578", "bader_charge_e": 2.26}, {"element": "N", "height_ang": 0.79, "stacking": "hexagonal", "neighbours_ang": "3 B at 1.559, 1 B at 1.578", "bader_charge_e": -2.26}, {"element": "B", "height_ang": 1.31, "stacking": "cubic", "neighbours_ang": "3 N at 1.559, 1 N at 1.564", "bader_charge_e": 2.27}, {"element": "N", "height_ang": 2.88, "stacking": "cubic", "neighbours_ang": "4 B at 1.561", "bader_charge_e": -2.27}, {"element": "B", "height_ang": 3.4, "stacking": "hexagonal", "neighbours_ang": "3 N at 1.560, 1 N at 1.577", "bader_charge_e": 2.26}, {"element": "N", "height_ang": 4.98, "stacking": "hexagonal", "neighbours_ang": "3 B at 1.561, 1 B at 1.577", "bader_charge_e": -2.26}]}, "perfect_crystal_r2SCAN": {"space_group": "P6_3mc (186)", "unstrained_cell_to_which_the_indices_refer": {"a_ang": 2.544, "b_ang": 2.544, "c_ang": 4.208, "alpha": 90.0, "beta": 90.0, "gamma": 120.0}, "bulk_modulus_at_fixed_shape_and_sites_GPa": 391, "unstrained_gap_eV": 5.74, "atoms": [{"element": "N", "neighbours_ang": "3 B at 1.561, 1 B at 1.576", "bader_charge_e": -2.26}, {"element": "B", "neighbours_ang": "3 N at 1.561, 1 N at 1.576", "bader_charge_e": 2.26}]}, "structure_r2SCAN": {"space_group": "P3m1 (156)", "cell_ang": [[2.544, 0.0, 0.0], [1.272, 2.203, 0.0], [0.0, 0.0, 50.455]], "atoms_ang": ["B 0.000 0.000 0.019", "N 0.000 0.000 1.595", "B 1.272 0.734 2.123", "N 1.272 0.734 3.699", "B 0.000 0.000 4.227", "N 0.000 0.000 5.803", "B 1.272 0.734 6.331", "N 1.272 0.734 7.907", "B 0.000 0.000 8.434", "N 0.000 0.000 10.010", "B 1.272 0.734 10.538", "N 1.272 0.734 12.114", "B 0.000 0.000 12.642", "N 0.000 0.000 14.218", "B 1.272 0.734 14.746", "N 1.272 0.734 16.322", "B 0.000 0.000 16.850", "N 0.000 0.000 18.426", "B 1.272 0.734 18.954", "N 1.272 0.734 20.530", "B 0.000 0.000 21.058", "N 0.000 0.000 22.634", "B 1.272 0.734 23.157", "N 1.272 0.734 24.721", "B 2.544 1.469 25.245", "N 2.544 1.469 26.823", "B 1.272 0.734 27.346", "N 1.272 0.734 28.910", "B 0.000 0.000 29.434", "N 0.000 0.000 31.012", "B 1.272 0.734 31.539", "N 1.272 0.734 33.115", "B 0.000 0.000 33.643", "N 0.000 0.000 35.219", "B 1.272 0.734 35.747", "N 1.272 0.734 37.323", "B 0.000 0.000 37.851", "N 0.000 0.000 39.427", "B 1.272 0.734 39.955", "N 1.272 0.734 41.531", "B 0.000 0.000 42.058", "N 0.000 0.000 43.635", "B 1.272 0.734 44.162", "N 1.272 0.734 45.738", "B 0.000 0.000 46.266", "N 0.000 0.000 47.842", "B 1.272 0.734 48.370", "N 1.272 0.734 49.946"]}, "run_times": ["r²SCAN relaxation of the perfect crystal, in the DFT code (4 atoms): 9 s on 8 vCPUs (AMD EPYC).", "r²SCAN relaxation of a fault, with single points of it and of the perfect crystal, in the DFT code (48 atoms): 281 s on 16 vCPUs (Intel Xeon).", "HSE06 single points on r²SCAN's structures, in the DFT code (48 atoms): 1,277 s on 16 vCPUs (Intel Xeon).", "PBEsol search for the perfect crystal's volume, in the DFT code (4 atoms): 8 s on 8 vCPUs (Intel Xeon).", "PBEsol single points on r²SCAN's structures, in the DFT code (48 atoms): 75 s on 16 vCPUs (Intel Xeon).", "LDA search for the perfect crystal's volume, in the DFT code (4 atoms): 10 s on 8 vCPUs (Intel Xeon).", "LDA single points on r²SCAN's structures, in the DFT code (48 atoms): 42 s on 16 vCPUs (Intel Xeon).", "TASK single points on r²SCAN's structures, in the DFT code (48 atoms): 81 s on 16 vCPUs (Intel Xeon)."]}